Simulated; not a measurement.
{"formula": "Mn5V4O12", "space_group": "C2/c", "property": "orbital make-up of the electronic states", "method": {"name": "r²SCAN+U (U = 1.7 eV on Mn and 1 eV on V), with Löwdin's projections of the states", "program": "our DFT code", "known_error": "In our tests on eleven compounds of Cr to Ni, VASP's U, which acts on other orbitals than our DFT code's, gave the d states 1 to 9 points more of the valence edge, in one made the lowest empty state another band's, and moved the d states' centre up by up to 0.4 eV and the anion's p down by up to 0.6 in the five where those were compared, while another choice of orbitals often changes a share by 10 to 60% of itself."}, "notes": ["Our DFT code projects the states on free atoms' orbitals, made orthogonal by Löwdin's method, and our own script averages over energy, so counts and shares are approximate.", "A shell's centre is the mean energy of the middle 80% of its filled states, over all its element's atoms, and its marks are the means around their 10% and 90% points. Its count includes its share of the bonds, so a formally empty shell has one too.", "What a shell has below the lowest energy that is counted, as in the 2s bands of N, O and F, is left out, so its count can be short.", "Energies are from the valence-band top, and states are counted down to −12 eV. A shell may have gaps between its marks, so its centre is a mean and needn't be a level. Weight in a distant band can pull a mark far out, and the centre too.", "The U lowers the filled states of the shell that it acts on and raises the empty ones, so these figures depend on its size.", "The shares of the highest filled and the lowest empty state are means over any states that are degenerate with them. Those within 0.3 eV can differ, since a flatter band nearby can outweigh that state.", "The rest of the states lies in shells that aren't named, such as most elements' outer s, or in no orbital, as between the atoms. Most metals' empty p shells aren't projected on, so their neighbours' counts and shares take in part of that weight.", "The remaining notes are on the crystal's structure and ground state.", "In our tests on oxides, the gap in r²SCAN with a U missed measured ones by 0.5 eV on average, and was about as often too wide as too narrow.", "r²SCAN+U can choose the wrong magnetic order, or give one to a crystal that really has none."], "caution": "The crystal's structure or ground state is in some doubt; see the notes after the results.", "structure": {"cell": {"a": 8.459, "b": 8.835, "c": 13.245, "beta": 109.04}, "sites": [["Mn", "4e", 0, 0.8827, 0.25], ["Mn", "8f", 0.1649, 0.497, 0.3337], ["Mn", "8f", 0.1625, 0.3801, 0.583], ["V", "4a", 0, 0, 0], ["V", "4c", 0.25, 0.25, 0], ["V", "8f", 0.0842, 0.2457, 0.1666], ["O", "8f", 0.0088, 0.2277, 0.0056], ["O", "8f", 0.0726, 0.4796, 0.1774], ["O", "8f", 0.1011, 0.0133, 0.1587], ["O", "8f", 0.1478, 0.2475, 0.325], ["O", "8f", 0.1872, 0.2492, 0.8424], ["O", "8f", 0.2529, 0.0201, 0.012]], "relaxed_in": "r²SCAN+U (U = 1.7 eV on Mn and 1 eV on V)", "starting_structure": "a calculated one from the Materials Project"}, "values": {"filled_shells": {"Mn 3d": {"electrons_per_atom": 5.1, "centre_eV": -3.57, "lower_mark_eV": -6.2, "upper_mark_eV": -1.4}, "V 3d": {"electrons_per_atom": 3.1, "centre_eV": -2.42, "lower_mark_eV": -6.0, "upper_mark_eV": -0.2}, "O 2p": {"electrons_per_atom": 5.1, "centre_eV": -4.59, "lower_mark_eV": -6.4, "upper_mark_eV": -2.2}}, "shares_within_0.3_eV_of_the_valence_band_top_percent": {"V 3d": 70, "O 2p": 22, "Mn 3d": 6, "the rest": 2}, "shares_within_0.3_eV_of_the_conduction_band_bottom_percent": {"Mn 3d": 51, "O 2p": 31, "V 3d": 11, "the rest": 7}, "shares_of_the_highest_filled_state_percent": {"V 3d": 70, "O 2p": 25, "Mn 3d": 4, "the rest": 2}, "shares_of_the_lowest_empty_state_percent": {"Mn 3d": 50, "O 2p": 31, "V 3d": 11, "the rest": 8}, "other_spins_edge_below_the_valence_band_top_eV": 0.05, "other_spins_edge_above_the_conduction_band_bottom_eV": 0.62, "top_and_bottom_have_opposite_spins": false}, "ground_state": {"method": "r²SCAN+U", "program": "our DFT code", "energy_above_hull_meV_per_atom": 10, "magnetic_order": "ferrimagnetic"}, "notes_on_the_results": {"notes": ["The remaining notes are on the crystal's structure and ground state.", "The electrons with a U may settle in several states, and this is the lowest that a search found in this cell."]}, "run_times": {"this_property": ["Our DFT code, r²SCAN+U single point with density of states (42 atoms, 75 k-points, 500-point k-mesh for the density of states, spin-polarised): 8.8 min on 16 vCPUs (Intel Xeon)."]}}